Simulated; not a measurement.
{"series": "Ions by the loss of OH from Ni(OH)X, in the gas", "what_changes": "the ligand X", "about": "These values are gathered from the members' own records, and the series may have further members that aren't given here. A pair of members is compared in the methods that have both. The methods disagree on it if two put it in opposite orders, each by more than any stated margin, and it's otherwise too close to tell if one is within that margin. Signs are counted likewise. A percentage is null where the mean size is within the margin. Agreement between methods doesn't show that they're right.", "quantities": [{"quantity": "the threshold at 0 K of dissociative attachment, with the electron on what is lost, in eV", "methods_and_checks": ["A threshold is the least energy that an electron has to bring for the parts at rest, with no barrier or resonance calculated, and a negative one means that the step gives out energy. Single points in PySCF, in a triple-zeta basis with diffuse functions (quadruple zeta for CCSD(T)), on ωB97X-D3(BJ) structures, with a shared spin–orbit shift and, unless the value is vertical, zero-point energy. A member may never have been made. Each ion has the lowest form that any start reached. Other isomers weren't searched for, and may lie lower. Thresholds of attachment aren't checked against measurements."], "members": [{"member": "e⁻ + NiCp(OH) → NiCp + OH⁻ (X = Cp)", "ωB97M-V": 2.24, "PBE0-D3(BJ)": 2.44, "r²SCAN-D4": 2.73, "B2GP-PLYP-D3(BJ)": 1.75, "CCSD(T)": 2.33}, {"member": "e⁻ + Ni(MeCp)(OH) → Ni(MeCp) + OH⁻ (X = MeCp, methylcyclopentadienyl)", "ωB97M-V": 2.32, "PBE0-D3(BJ)": 2.52, "r²SCAN-D4": 2.8, "B2GP-PLYP-D3(BJ)": 1.84, "CCSD(T)": 2.39}, {"member": "e⁻ + Ni(EtCp)(OH) → Ni(EtCp) + OH⁻ (X = EtCp, ethylcyclopentadienyl)", "ωB97M-V": 2.33, "PBE0-D3(BJ)": 2.53, "r²SCAN-D4": 2.8, "B2GP-PLYP-D3(BJ)": 1.83}, {"member": "e⁻ + NiF(OH) → NiF + OH⁻ (X = F)", "note": "In r²SCAN-D4, NiF slid away from the electronic state that it started in.", "ωB97M-V": 2.34, "PBE0-D3(BJ)": 2.57, "r²SCAN-D4": 2.74, "B2GP-PLYP-D3(BJ)": 1.95, "CCSD(T)": 2.45}, {"member": "e⁻ + NiCl(OH) → NiCl + OH⁻ (X = Cl)", "note": "In the reference determinant of B2GP-PLYP-D3(BJ), NiCl is a mixture of spins (⟨S²⟩ is 1.59, against 0.75 for a pure doublet), which makes B2GP-PLYP-D3(BJ) less sure. In ωB97M-V and B2GP-PLYP-D3(BJ), NiCl slid away from the electronic state that it started in.", "ωB97M-V": 1.93, "PBE0-D3(BJ)": 2.16, "r²SCAN-D4": 2.48, "B2GP-PLYP-D3(BJ)": 2.5, "CCSD(T)": 2.16}, {"member": "e⁻ + Ni(OH)2 → Ni(OH) + OH⁻ (X = OH, hydroxo)", "note": "In the reference determinant of CCSD(T), Ni(OH) is a mixture of spins (⟨S²⟩ is 1.36, against 0.75 for a pure doublet), which makes CCSD(T) and B2GP-PLYP-D3(BJ) less sure. In B2GP-PLYP-D3(BJ), Ni(OH) slid away from the electronic state that it started in.", "ωB97M-V": 2.32, "PBE0-D3(BJ)": 2.46, "r²SCAN-D4": 2.61, "B2GP-PLYP-D3(BJ)": 2.69, "CCSD(T)": 2.44}, {"member": "e⁻ + Ni(OH)(acac) → Ni(acac) + OH⁻ (X = acac, acetylacetonato)", "ωB97M-V": 1.83, "PBE0-D3(BJ)": 1.94, "r²SCAN-D4": 2.08, "B2GP-PLYP-D3(BJ)": 1.33}, {"member": "e⁻ + Ni(OH)(hfac) → Ni(hfac) + OH⁻ (X = hfac, hexafluoroacetylacetonato)", "ωB97M-V": 1.66, "PBE0-D3(BJ)": 1.76, "r²SCAN-D4": 1.93, "B2GP-PLYP-D3(BJ)": 1.14}, {"member": "e⁻ + Ni(OH)(Me-amd) → Ni(Me-amd) + OH⁻ (X = Me-amd, N,N'-dimethylacetamidinato)", "ωB97M-V": 2.17, "PBE0-D3(BJ)": 2.3, "r²SCAN-D4": 2.5, "B2GP-PLYP-D3(BJ)": 1.69}, {"member": "e⁻ + Ni(OH)(iPr-amd) → Ni(iPr-amd) + OH⁻ (X = iPr-amd, N,N'-diisopropylacetamidinato)", "ωB97M-V": 2.17, "PBE0-D3(BJ)": 2.3, "r²SCAN-D4": 2.48, "B2GP-PLYP-D3(BJ)": 1.67}, {"member": "e⁻ + Ni(OH)(dmap) → Ni(dmap) + OH⁻ (X = dmap, 1-dimethylamino-2-propoxo)", "note": "In the reference determinant of B2GP-PLYP-D3(BJ), Ni(dmap) is a mixture of spins (⟨S²⟩ is 1.64, against 0.75 for a pure doublet), which makes B2GP-PLYP-D3(BJ) less sure. In B2GP-PLYP-D3(BJ), Ni(dmap) slid away from the electronic state that it started in.", "ωB97M-V": 2.43, "PBE0-D3(BJ)": 2.56, "r²SCAN-D4": 2.72, "B2GP-PLYP-D3(BJ)": 3.07}, {"member": "e⁻ + Ni(OH)(dmamp) → Ni(dmamp) + OH⁻ (X = dmamp, 1-dimethylamino-2-methyl-2-propoxo)", "note": "In the reference determinant of B2GP-PLYP-D3(BJ), Ni(dmamp) is a mixture of spins (⟨S²⟩ is 1.64, against 0.75 for a pure doublet), which makes B2GP-PLYP-D3(BJ) less sure. In B2GP-PLYP-D3(BJ), Ni(dmamp) slid away from the electronic state that it started in.", "ωB97M-V": 2.44, "PBE0-D3(BJ)": 2.56, "r²SCAN-D4": 2.72, "B2GP-PLYP-D3(BJ)": 3.09}], "agreement": {"margin": 0.05, "all methods": {"on_each_member's_sign": {"agree": 12, "disagree": 0}, "on_each_pair's_order": {"agree": 42, "disagree": 16, "too_close_to_tell": 8}}, "PBE0-D3(BJ) against ωB97M-V": {"on_each_member's_sign": {"agree": 12, "disagree": 0}, "on_each_pair's_order": {"agree": 51, "disagree": 0, "too_close_to_tell": 15}, "mean_difference": 0.16, "mean_absolute_difference_as_percent_of_the_mean_size": 7.3, "mean_absolute_difference_in_changes_between_members_as_percent_of_their_mean_size": 20.0}, "r²SCAN-D4 against ωB97M-V": {"on_each_member's_sign": {"agree": 12, "disagree": 0}, "on_each_pair's_order": {"agree": 46, "disagree": 5, "too_close_to_tell": 15}, "mean_difference": 0.367, "mean_absolute_difference_as_percent_of_the_mean_size": 16.8, "mean_absolute_difference_in_changes_between_members_as_percent_of_their_mean_size": 43.6}, "B2GP-PLYP-D3(BJ) against ωB97M-V": {"on_each_member's_sign": {"agree": 12, "disagree": 0}, "on_each_pair's_order": {"agree": 52, "disagree": 6, "too_close_to_tell": 8}, "mean_difference": -0.136, "mean_absolute_difference_as_percent_of_the_mean_size": 23.3, "mean_absolute_difference_in_changes_between_members_as_percent_of_their_mean_size": 194.0}, "CCSD(T) against ωB97M-V": {"on_each_member's_sign": {"agree": 5, "disagree": 0}, "on_each_pair's_order": {"agree": 7, "disagree": 0, "too_close_to_tell": 3}, "mean_difference": 0.124, "mean_absolute_difference_as_percent_of_the_mean_size": 5.6, "mean_absolute_difference_in_changes_between_members_as_percent_of_their_mean_size": 38.9}}}, {"quantity": "the threshold at 0 K of dissociative ionisation, in eV", "methods_and_checks": ["A threshold is the least energy that an electron has to bring for the parts at rest, with no barrier or resonance calculated, and a negative one means that the step gives out energy. Single points in PySCF, in a triple-zeta basis with diffuse functions (quadruple zeta for CCSD(T)), on ωB97X-D3(BJ) structures, with a shared spin–orbit shift and, unless the value is vertical, zero-point energy. A member may never have been made. Each ion has the lowest form that any start reached. Other isomers weren't searched for, and may lie lower. The check that follows covers only the members that are marked as within it. On 16 measured thresholds of dissociative ionisation (of halomethanes, three hydrides and three carbonyls), ωB97M-V is off by a mean of 0.25 eV (2.1%), which passes the limit of 3% that was set beforehand, as do its trends."], "members": [{"member": "e⁻ + NiCp(OH) → NiCp⁺ + OH + 2 e⁻ (X = Cp)", "ωB97M-V": 10.87, "PBE0-D3(BJ)": 10.78, "r²SCAN-D4": 10.95, "B2GP-PLYP-D3(BJ)": 10.88, "CCSD(T)": 11.03}, {"member": "e⁻ + Ni(MeCp)(OH) → Ni(MeCp)⁺ + OH + 2 e⁻ (X = MeCp, methylcyclopentadienyl)", "note": "The methods disagree on the spin of Ni(MeCp)⁺: the singlet is lower in B2GP-PLYP-D3(BJ), by up to 0.11 eV. The relaxed Ni(MeCp)⁺ is taken as the triplet in every method. ", "ωB97M-V": 10.74, "PBE0-D3(BJ)": 10.64, "r²SCAN-D4": 10.78, "B2GP-PLYP-D3(BJ)": 10.77, "CCSD(T)": 10.9}, {"member": "e⁻ + Ni(EtCp)(OH) → Ni(EtCp)⁺ + OH + 2 e⁻ (X = EtCp, ethylcyclopentadienyl)", "note": "The methods disagree on the spin of Ni(EtCp)⁺: the singlet is lower in B2GP-PLYP-D3(BJ), by up to 0.13 eV. The relaxed Ni(EtCp)⁺ is taken as the triplet in every method. ", "ωB97M-V": 10.7, "PBE0-D3(BJ)": 10.61, "r²SCAN-D4": 10.74, "B2GP-PLYP-D3(BJ)": 10.75}, {"member": "e⁻ + NiF(OH) → NiF⁺ + OH + 2 e⁻ (X = F)", "ωB97M-V": 13.27, "PBE0-D3(BJ)": 13.25, "r²SCAN-D4": 13.51, "B2GP-PLYP-D3(BJ)": 13.29, "CCSD(T)": 13.45}, {"member": "e⁻ + NiCl(OH) → NiCl⁺ + OH + 2 e⁻ (X = Cl)", "ωB97M-V": 12.85, "PBE0-D3(BJ)": 12.79, "r²SCAN-D4": 12.91, "B2GP-PLYP-D3(BJ)": 12.94, "CCSD(T)": 13.11}, {"member": "e⁻ + Ni(OH)2 → Ni(OH)⁺ + OH + 2 e⁻ (X = OH, hydroxo)", "ωB97M-V": 12.38, "PBE0-D3(BJ)": 12.34, "r²SCAN-D4": 12.53, "B2GP-PLYP-D3(BJ)": 12.49, "CCSD(T)": 12.57}, {"member": "e⁻ + Ni(OH)(acac) → Ni(acac)⁺ + OH + 2 e⁻ (X = acac, acetylacetonato)", "ωB97M-V": 10.78, "PBE0-D3(BJ)": 10.65, "r²SCAN-D4": 10.8, "B2GP-PLYP-D3(BJ)": 10.78}, {"member": "e⁻ + Ni(OH)(hfac) → Ni(hfac)⁺ + OH + 2 e⁻ (X = hfac, hexafluoroacetylacetonato)", "ωB97M-V": 11.71, "PBE0-D3(BJ)": 11.6, "r²SCAN-D4": 11.75, "B2GP-PLYP-D3(BJ)": 11.71}, {"member": "e⁻ + Ni(OH)(Me-amd) → Ni(Me-amd)⁺ + OH + 2 e⁻ (X = Me-amd, N,N'-dimethylacetamidinato)", "ωB97M-V": 10.28, "PBE0-D3(BJ)": 10.11, "r²SCAN-D4": 10.18, "B2GP-PLYP-D3(BJ)": 9.9}, {"member": "e⁻ + Ni(OH)(iPr-amd) → Ni(iPr-amd)⁺ + OH + 2 e⁻ (X = iPr-amd, N,N'-diisopropylacetamidinato)", "ωB97M-V": 10.16, "PBE0-D3(BJ)": 9.97, "r²SCAN-D4": 10.03, "B2GP-PLYP-D3(BJ)": 9.73}, {"member": "e⁻ + Ni(OH)(dmap) → Ni(dmap)⁺ + OH + 2 e⁻ (X = dmap, 1-dimethylamino-2-propoxo)", "ωB97M-V": 10.56, "PBE0-D3(BJ)": 10.41, "r²SCAN-D4": 10.5, "B2GP-PLYP-D3(BJ)": 10.62}, {"member": "e⁻ + Ni(OH)(dmamp) → Ni(dmamp)⁺ + OH + 2 e⁻ (X = dmamp, 1-dimethylamino-2-methyl-2-propoxo)", "ωB97M-V": 10.51, "PBE0-D3(BJ)": 10.34, "r²SCAN-D4": 10.43, "B2GP-PLYP-D3(BJ)": 10.56}], "agreement": {"margin": 0.05, "all methods": {"on_each_member's_sign": {"agree": 12, "disagree": 0}, "on_each_pair's_order": {"agree": 62, "disagree": 0, "too_close_to_tell": 4}}, "PBE0-D3(BJ) against ωB97M-V": {"on_each_member's_sign": {"agree": 12, "disagree": 0}, "on_each_pair's_order": {"agree": 62, "disagree": 0, "too_close_to_tell": 4}, "mean_difference": -0.11, "mean_absolute_difference_as_percent_of_the_mean_size": 1.0, "mean_absolute_difference_in_changes_between_members_as_percent_of_their_mean_size": 5.5}, "r²SCAN-D4 against ωB97M-V": {"on_each_member's_sign": {"agree": 12, "disagree": 0}, "on_each_pair's_order": {"agree": 63, "disagree": 0, "too_close_to_tell": 3}, "mean_difference": 0.025, "mean_absolute_difference_as_percent_of_the_mean_size": 0.8, "mean_absolute_difference_in_changes_between_members_as_percent_of_their_mean_size": 10.6}, "B2GP-PLYP-D3(BJ) against ωB97M-V": {"on_each_member's_sign": {"agree": 12, "disagree": 0}, "on_each_pair's_order": {"agree": 62, "disagree": 0, "too_close_to_tell": 4}, "mean_difference": -0.0325, "mean_absolute_difference_as_percent_of_the_mean_size": 0.9, "mean_absolute_difference_in_changes_between_members_as_percent_of_their_mean_size": 14.3}, "CCSD(T) against ωB97M-V": {"on_each_member's_sign": {"agree": 5, "disagree": 0}, "on_each_pair's_order": {"agree": 10, "disagree": 0}, "mean_difference": 0.19, "mean_absolute_difference_as_percent_of_the_mean_size": 1.6, "mean_absolute_difference_in_changes_between_members_as_percent_of_their_mean_size": 3.3}}}, {"quantity": "the threshold at 0 K of dissociative attachment, with the electron on what remains, in eV", "methods_and_checks": ["A threshold is the least energy that an electron has to bring for the parts at rest, with no barrier or resonance calculated, and a negative one means that the step gives out energy. Single points in PySCF, in a triple-zeta basis with diffuse functions (quadruple zeta for CCSD(T)), on ωB97X-D3(BJ) structures, with a shared spin–orbit shift and, unless the value is vertical, zero-point energy. A member may never have been made. Each ion has the lowest form that any start reached. Other isomers weren't searched for, and may lie lower. Thresholds of attachment aren't checked against measurements."], "members": [{"member": "e⁻ + NiCp(OH) → NiCp⁻ + OH (X = Cp)", "note": "The singlet of NiCp⁻ lies too close to its triplet to be sure of its spin.", "ωB97M-V": 3.33, "PBE0-D3(BJ)": 3.27, "r²SCAN-D4": 3.44, "B2GP-PLYP-D3(BJ)": 2.78, "CCSD(T)": 3.37}, {"member": "e⁻ + Ni(MeCp)(OH) → Ni(MeCp)⁻ + OH (X = MeCp, methylcyclopentadienyl)", "note": "The singlet of Ni(MeCp)⁻ lies too close to its triplet to be sure of its spin.", "ωB97M-V": 3.41, "PBE0-D3(BJ)": 3.35, "r²SCAN-D4": 3.51, "B2GP-PLYP-D3(BJ)": 2.87, "CCSD(T)": 3.43}, {"member": "e⁻ + Ni(EtCp)(OH) → Ni(EtCp)⁻ + OH (X = EtCp, ethylcyclopentadienyl)", "note": "The singlet of Ni(EtCp)⁻ lies too close to its triplet to be sure of its spin.", "ωB97M-V": 3.45, "PBE0-D3(BJ)": 3.37, "r²SCAN-D4": 3.54, "B2GP-PLYP-D3(BJ)": 2.88}, {"member": "e⁻ + NiF(OH) → NiF⁻ + OH (X = F)", "note": "The methods disagree on the spin of NiF⁻: the singlet is lower in B2GP-PLYP-D3(BJ), by up to 0.20 eV. The relaxed NiF⁻ is taken as the triplet in every method. In ωB97M-V and CCSD(T), NiF⁻ slid away from the electronic state that it started in.", "ωB97M-V": 2.61, "PBE0-D3(BJ)": 2.63, "r²SCAN-D4": 2.72, "B2GP-PLYP-D3(BJ)": 2.72, "CCSD(T)": 2.82}, {"member": "e⁻ + NiCl(OH) → NiCl⁻ + OH (X = Cl)", "note": "The methods disagree on the spin of NiCl⁻: the singlet is lower in B2GP-PLYP-D3(BJ), by up to 0.49 eV. The relaxed NiCl⁻ is taken as the triplet in every method.", "ωB97M-V": 2.3, "PBE0-D3(BJ)": 2.3, "r²SCAN-D4": 2.46, "B2GP-PLYP-D3(BJ)": 2.56, "CCSD(T)": 2.54}, {"member": "e⁻ + Ni(OH)2 → Ni(OH)⁻ + OH (X = OH, hydroxo)", "note": "The methods disagree on the spin of Ni(OH)⁻: the singlet is lower in B2GP-PLYP-D3(BJ), by up to 0.42 eV. The relaxed Ni(OH)⁻ is taken as the triplet in every method.", "ωB97M-V": 3.05, "PBE0-D3(BJ)": 2.95, "r²SCAN-D4": 3.05, "B2GP-PLYP-D3(BJ)": 3.26, "CCSD(T)": 3.14}, {"member": "e⁻ + Ni(OH)(acac) → Ni(acac)⁻ + OH (X = acac, acetylacetonato)", "ωB97M-V": 3.31, "PBE0-D3(BJ)": 3.15, "r²SCAN-D4": 3.19, "B2GP-PLYP-D3(BJ)": 2.81}, {"member": "e⁻ + Ni(OH)(hfac) → Ni(hfac)⁻ + OH (X = hfac, hexafluoroacetylacetonato)", "note": "The double hybrid lies 0.66 eV outside the other functionals' range for this value. Either side may be wrong, as where one determinant describes a species badly. The singlet of Ni(hfac)⁻ lies too close to its triplet to be sure of its spin. Its own record has more doubts.", "ωB97M-V": 1.92, "PBE0-D3(BJ)": 1.85, "r²SCAN-D4": 1.9, "B2GP-PLYP-D3(BJ)": 2.58}, {"member": "e⁻ + Ni(OH)(Me-amd) → Ni(Me-amd)⁻ (rearranged) + OH (X = Me-amd, N,N'-dimethylacetamidinato)", "note": "Ni(Me-amd)⁻ has 1 stretched or broken Ni–N bond (4.16 Å). So this value isn't comparable with an intact ion's. In ωB97M-V, Ni(Me-amd)⁻ is a mixture of spins (⟨S²⟩ is 0.87, against 0.00 for a pure singlet), and no energy is corrected for that. The run of Ni(Me-amd)⁻ with spin–orbit coupling didn't converge in its own spin, so its values lack that shift.", "ωB97M-V": 3.44, "PBE0-D3(BJ)": 3.4, "r²SCAN-D4": 3.56, "B2GP-PLYP-D3(BJ)": 3.05}, {"member": "e⁻ + Ni(OH)(iPr-amd) → Ni(iPr-amd)⁻ (rearranged) + OH (X = iPr-amd, N,N'-diisopropylacetamidinato)", "note": "Ni(iPr-amd)⁻ has 1 stretched or broken Ni–N bond (4.15 Å). So this value isn't comparable with an intact ion's. In ωB97M-V, Ni(iPr-amd)⁻ is a mixture of spins (⟨S²⟩ is 0.89, against 0.00 for a pure singlet), and no energy is corrected for that. The run of Ni(iPr-amd)⁻ with spin–orbit coupling didn't converge in its own spin, so its values lack that shift.", "ωB97M-V": 3.43, "PBE0-D3(BJ)": 3.41, "r²SCAN-D4": 3.55, "B2GP-PLYP-D3(BJ)": 3.05}, {"member": "e⁻ + Ni(OH)(dmap) → Ni(dmap)⁻ + OH (X = dmap, 1-dimethylamino-2-propoxo)", "note": "The methods disagree on the spin of Ni(dmap)⁻: the singlet is lower in B2GP-PLYP-D3(BJ), by up to 0.66 eV. The relaxed Ni(dmap)⁻ is taken as the triplet in every method. In B2GP-PLYP-D3(BJ), Ni(dmap)⁻ slid away from the electronic state that it started in.", "ωB97M-V": 3.88, "PBE0-D3(BJ)": 3.75, "r²SCAN-D4": 3.84, "B2GP-PLYP-D3(BJ)": 4.28}, {"member": "e⁻ + Ni(OH)(dmamp) → Ni(dmamp)⁻ + OH (X = dmamp, 1-dimethylamino-2-methyl-2-propoxo)", "note": "The methods disagree on the spin of Ni(dmamp)⁻: the singlet is lower in B2GP-PLYP-D3(BJ), by up to 0.69 eV. The relaxed Ni(dmamp)⁻ is taken as the triplet in every method. In B2GP-PLYP-D3(BJ), Ni(dmamp)⁻ slid away from the electronic state that it started in.", "ωB97M-V": 3.89, "PBE0-D3(BJ)": 3.76, "r²SCAN-D4": 3.85, "B2GP-PLYP-D3(BJ)": 4.32}], "agreement": {"margin": 0.05, "all methods": {"on_each_member's_sign": {"agree": 12, "disagree": 0}, "on_each_pair's_order": {"agree": 51, "disagree": 6, "too_close_to_tell": 9}}, "PBE0-D3(BJ) against ωB97M-V": {"on_each_member's_sign": {"agree": 12, "disagree": 0}, "on_each_pair's_order": {"agree": 58, "disagree": 0, "too_close_to_tell": 8}, "mean_difference": -0.0692, "mean_absolute_difference_as_percent_of_the_mean_size": 2.3, "mean_absolute_difference_in_changes_between_members_as_percent_of_their_mean_size": 9.7}, "r²SCAN-D4 against ωB97M-V": {"on_each_member's_sign": {"agree": 12, "disagree": 0}, "on_each_pair's_order": {"agree": 58, "disagree": 0, "too_close_to_tell": 8}, "mean_difference": 0.0492, "mean_absolute_difference_as_percent_of_the_mean_size": 2.7, "mean_absolute_difference_in_changes_between_members_as_percent_of_their_mean_size": 15.0}, "B2GP-PLYP-D3(BJ) against ωB97M-V": {"on_each_member's_sign": {"agree": 12, "disagree": 0}, "on_each_pair's_order": {"agree": 51, "disagree": 6, "too_close_to_tell": 9}, "mean_difference": -0.0717, "mean_absolute_difference_as_percent_of_the_mean_size": 13.2, "mean_absolute_difference_in_changes_between_members_as_percent_of_their_mean_size": 79.3}, "CCSD(T) against ωB97M-V": {"on_each_member's_sign": {"agree": 5, "disagree": 0}, "on_each_pair's_order": {"agree": 10, "disagree": 0}, "mean_difference": 0.12, "mean_absolute_difference_as_percent_of_the_mean_size": 4.1, "mean_absolute_difference_in_changes_between_members_as_percent_of_their_mean_size": 20.7}}}]}